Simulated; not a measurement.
{"formula": "LiMg2ReH6", "space_group": "R-3m", "property": "refractive index and optical absorption", "method": {"name": "r²SCAN by independent particles, moved to HSE06's gap, without excitons, local fields, phonons or spin–orbit coupling", "program": "dft", "known_error": "In our tests on 54 crystals with direct gaps over 1.2 eV, it missed the refractive index measured below the gap by 3% on average, while Abbe numbers were about a quarter too high, and absorption near the edge was often only half the measured."}, "notes": ["If p, d or f levels of Re form a band edge, spin–orbit coupling mixes them, which can brighten a weak or forbidden transition, though not one that parity forbids, and can shrink the spread between polarisations.", "The onsets share the error of HSE06's gap. In our tests on 150 semiconductors to which it gave 1 to 4 eV, HSE06 missed the measured gap by 0.3 eV on average, and was up to about 1 eV too narrow in ionic ones.", "Coordinates of k are in the reciprocal axes of the conventional cell.", "The remaining notes are on the crystal's structure and ground state.", "The gap in r²SCAN is typically 20 to 30% too narrow, by our tests.", "With spin–orbit coupling a gap in r²SCAN is usually too narrow, so it needn't be nearer the real one than the gap without."], "caution": "Some of these results are doubtful; see the notes after them.", "structure": {"cell": {"a": 4.76, "c": 29.727}, "sites": [["Li", "6c", 0, 0, 0.0861], ["Mg", "6c", 0, 0, 0.186], ["Mg", "6c", 0, 0, 0.3526], ["Re", "3a", 0, 0, 0], ["Re", "3b", 0, 0, 0.5], ["H", "18h", 0.1619, 0.8381, 0.5377], ["H", "18h", 0.1643, 0.8357, 0.9627]], "relaxed_in": "r²SCAN", "starting_structure": "a calculated one from the Alexandria database"}, "values": {"refractive_index_at_long_wavelengths": 2.26, "electronic_permittivity": 5.09, "refractive_index_at_589_nm": 2.38, "refractive_index_at_589_nm_by_polarisation": {"across c": 2.46, "along c": 2.23}, "birefringence_at_long_wavelengths": 0.178, "birefringence_at_589_nm": 0.231, "abbe_number": 12, "onset_of_direct_absorption_at_1_per_μm_eV": 3.1, "onset_above_band_gap_eV": 0.03, "onset_of_direct_absorption_at_10_per_μm_eV": 3.12, "direct_absorption_at_589_nm_per_μm": 0, "efficiency_of_an_ideal_solar_cell_0.5_μm_thick_by_direct_absorption_percent": 3.4}, "ground_state": {"method": "r²SCAN", "program": "dft", "energy_above_hull_meV_per_atom": 62, "magnetic_order": "none"}, "notes_on_the_results": {"notes": ["Every transition is moved up by 0.49 eV, which makes the least direct gap 3.10 eV, as in HSE06. The band gap in HSE06 is 3.07 eV, and without phonons nothing is absorbed between the two.", "The transition across r²SCAN's least direct gap, at a point near k = (0.24, 0.24, 0), is weak: its Kane energy 2|p|²/m is 0.44 eV, as a mean over polarisations (0.66 across c and 0.00 along c). The first transition at that point whose mean Kane energy is 1 eV or more lies 1.91 eV higher. But absorption is strong just above that gap, so the transition across the least direct gap doesn't describe the edge.", "Some polarisation reaches 1 per μm at 3.10 eV, and at 3.21 eV all of them do, a spread of 0.10 eV. By axis, it is first reached at 3.10 eV across c and 3.21 eV along c.", "Up to 10 eV, the mean ε₂, smoothed by 0.1 eV, has peaks of 2.6 at 3.6 eV, 5.4 at 4.8 eV and 8.5 at 7.5 eV.", "Sunlight (AM1.5G) offers 1.5 mA/cm² above the band gap of 3.07 eV, of which a film 500 nm thick on a mirror, with no reflection at its front, absorbs 1.3. With only the radiative loss of a perfect absorber with that gap, a film's efficiency would be 3.4%.", "Spin–orbit coupling, which is left out, narrows the least direct gap by 0.11 eV, and may move the onsets by as much."]}, "run_times": {"this_property": ["HSE06 single point with band energies (20 atoms, 50 k-points, bands at 3 k-points): 25 s on 16 vCPUs (Intel Xeon).", "r²SCAN single point with independent-particle optics (20 atoms, 100 k-points, 103 bands, k·p interpolation between the k-points): 43 s on 4 vCPUs (Intel Xeon).", "r²SCAN single point with independent-particle optics (20 atoms, 100 k-points, 1 k-point for the optics, 39 empty bands): 16 s on 4 vCPUs (Intel Xeon).", "Together these used 11 vCPU-minutes."]}}